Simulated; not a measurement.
{"formula": "SrPdSn2", "space_group": "Cmcm", "property": "plasma frequency and Fermi velocity", "method": {"name": "r²SCAN", "program": "The DFT code and BoltzTraP2 26.3.1", "known_error": "In our tests on 28 metals, its plasma frequencies missed the measured ones by 13% in the median and were mostly too high, most of all in the magnets Fe and FeSn, at 1.7 and 2.6 times the measured."}, "notes": ["BoltzTraP2 interpolated the bands from 432 irreducible k-points. The sums over the Fermi surface are at 300 K, without spin–orbit coupling. The plasma frequency is Drude's, unscreened. All electrons are taken to have one mean free path λ, which isn't calculated. Correlations that make electrons heavier are left out."], "caution": "The crystal's structure or ground state is in some doubt; see the notes after the results.", "structure": {"cell": {"a": 4.663, "b": 19.724, "c": 4.574}, "sites": [["Sr", "4c", 0, 0.1093, 0.25], ["Pd", "4c", 0, 0.3232, 0.25], ["Sn", "4c", 0, 0.4572, 0.25], ["Sn", "4c", 0, 0.7501, 0.25]], "relaxed_in": "r²SCAN", "starting_structure": "a calculated one from the Alexandria database"}, "values": {"plasma_frequency_eV": 4.6, "rms_fermi_velocity_1e5_m_per_s": 7.27, "resistivity_times_mean_free_path_1e-16_ohm_m2": 17.4, "lowest_plasma_frequency_eV": 3.56, "highest_plasma_frequency_eV": 5.28, "resistivity_times_mean_free_path_along_best_axis_1e-16_ohm_m2": 13.1, "resistivity_times_mean_free_path_along_worst_axis_1e-16_ohm_m2": 28.0}, "ground_state": {"method": "r²SCAN", "program": "dft", "energy_above_hull_meV_per_atom": 0, "magnetic_order": "none"}, "notes_on_the_results": {"notes": ["The plasma frequency is 5.28 eV along c, 4.79 along a and 3.56 along b, with a root mean square of 4.60. On their own k-mesh, these sums have 0.40 states per eV and atom at the Fermi level.", "The resistivity times λ is 13.1 × 10⁻¹⁶ Ω m² along c, 16.7 along a and 28.0 along b, with a harmonic mean of 17.4.", "The remaining notes are on the crystal's structure and ground state.", "Learned potentials relaxed some other structures of this formula and put them higher, and DFT didn't calculate them, so one may still be lower."]}, "run_times": {"this_property": ["r²SCAN single point with band energies (8 atoms, 200 k-points, bands at 70 k-points): 27 s on 4 vCPUs (AMD EPYC).", "r²SCAN single point with band energies, 4 runs (8 atoms, 200 k-points): from 10 s (bands at 176 k-points) to 16 s (bands at 320 k-points) on 16 vCPUs (AMD EPYC), summing to 54 s.", "BoltzTraP2, band interpolation and Boltzmann transport, 3 runs (8 atoms, 6 bands): from 4 s (70 irreducible k-points) to 6 s (432 irreducible k-points) on 4 vCPUs (AMD EPYC), summing to 15 s.", "Together these used 17 vCPU-minutes."]}}